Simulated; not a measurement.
{"formula": "C20H14S2", "space_group": "P-1", "property": "spin–orbit splittings at the band edges", "method": {"name": "r²SCAN with spin–orbit coupling", "program": "dft", "known_error": "In our tests on 11 semiconductors with no atom heavier than tellurium, r²SCAN's split-off energies were typically 5% under the measured ones (in Carrier and Wei, arXiv:cond-mat/0403409), while its gaps are usually too narrow, and its spin splittings have had only one test against measurement (Sakano et al., arXiv:1205.3005)."}, "notes": ["The bands, and so the gap, were made self-consistent with spin–orbit coupling, with no atom moved.", "The crystal has an inversion, which with time reversal keeps every level twofold, so no band's spins are split.", "Coordinates of k are in the reciprocal axes of the conventional cell.", "The remaining notes are on the crystal's structure and ground state.", "In a crystal of molecules, the gap in r²SCAN+rVV10 was typically 35 to 45% narrower than by G₀W₀ in our tests."], "structure": {"cell": {"a": 8.901, "b": 8.996, "c": 11.567, "alpha": 92.87, "beta": 110.2, "gamma": 117.27}, "sites": [["C", "2i", 0.0055, 0.0153, 0.2786], ["C", "2i", 0.0529, 0.2115, 0.612], ["C", "2i", 0.0643, 0.9138, 0.3451], ["C", "2i", 0.0995, 0.3849, 0.0871], ["C", "2i", 0.1093, 0.3588, 0.9716], ["C", "2i", 0.1697, 0.009, 0.746], ["C", "2i", 0.2269, 0.2346, 0.6355], ["C", "2i", 0.2345, 0.5394, 0.1793], ["C", "2i", 0.2421, 0.5806, 0.3055], ["C", "2i", 0.2536, 0.4857, 0.9483], ["C", "2i", 0.2875, 0.1339, 0.703], ["C", "2i", 0.3255, 0.1101, 0.1064], ["C", "2i", 0.3515, 0.9703, 0.1241], ["C", "2i", 0.378, 0.6666, 0.1558], ["C", "2i", 0.3885, 0.6394, 0.0402], ["C", "2i", 0.3909, 0.8575, 0.6752], ["C", "2i", 0.4143, 0.7172, 0.6937], ["C", "2i", 0.4428, 0.267, 0.1973], ["C", "2i", 0.4848, 0.1699, 0.7385], ["C", "2i", 0.4921, 0.9843, 0.234], ["H", "2i", -0.0091, 0.2891, 0.1095], ["H", "2i", 0.0097, 0.2926, 0.5607], ["H", "2i", 0.0059, 0.2399, 0.8987], ["H", "2i", 0.0971, 0.1152, 0.2468], ["H", "2i", 0.2007, 0.9325, 0.3637], ["H", "2i", 0.2131, 0.9278, 0.797], ["H", "2i", 0.2144, 0.0966, 0.0206], ["H", "2i", 0.2601, 0.4639, 0.8575], ["H", "2i", 0.2619, 0.8495, 0.052], ["H", "2i", 0.3155, 0.3304, 0.5995], ["H", "2i", 0.2804, 0.8442, 0.589], ["H", "2i", 0.3205, 0.5961, 0.6214], ["H", "2i", 0.4243, 0.3766, 0.1828], ["H", "2i", 0.5001, 0.7372, 0.0216], ["S", "2i", 0.0874, 0.4624, 0.3583], ["S", "2i", 0.4412, 0.7764, 0.3942]], "relaxed_in": "r²SCAN+rVV10", "starting_structure": "a measured one from the Crystallography Open Database"}, "values": {"r²SCAN_gap_without_the_coupling_eV": 2.21, "r²SCAN_gap_with_the_coupling_eV": 2.21, "valence_top_at": "near k = (0.29, 0.42, −0.42)", "conduction_bottom_at": "near k = (−0.29, 0.25, 0.58)", "valence_spin_splitting_meV": 0, "valence_spin_splitting_coefficient_α_eV_Å": 0, "conduction_spin_splitting_meV": 0, "conduction_spin_splitting_coefficient_α_eV_Å": 0}, "ground_state": {"method": "r²SCAN+rVV10", "program": "dft", "energy_above_hull_meV_per_atom": 172, "magnetic_order": "none"}, "notes_on_the_results": {"notes": ["Without the coupling, neither edge is a threefold level that lies clear of the other bands, so no split-off energy is given."]}, "run_times": {"this_property": ["r²SCAN single point, 2 runs (72 atoms): 12 s (18 k-points) and 48 s (60 k-points) on 16 vCPUs (Intel Xeon).", "r²SCAN single point with band energies, 2 runs (72 atoms, 18 k-points): 57 s (bands at 45 k-points) and 59 s (bands at 70 k-points) on 16 vCPUs (Intel Xeon).", "r²SCAN+SOC single point with band energies (72 atoms, 18 k-points, with a search for the band edges over many further k-points): 39 s on 16 vCPUs (Intel Xeon).", "Together these used 57 vCPU-minutes."]}}